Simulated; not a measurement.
{"formula": "CrFeAs4", "space_group": "P2/m", "property": "relaxed structure and formation energy", "method": {"name": "r²SCAN", "program": "dft", "known_error": "On magnetic metals in our tests, it missed measured formation enthalpies by 0.08 eV per atom and volumes by 2% on average. Its competing phases and elements may have used any of our builds. Put on one zero, their energies agreed within 0.13 meV per atom in nine of ten, but about one magnetic run in fifty ended in another state."}, "notes": ["A learned potential took the relaxation's first steps, and DFT finished it. No distortion of lower symmetry was looked for, except any that an order of spins or orbitals brings, so the crystal may be unstable against one.", "The hull is built from a list of measured and predicted phases of these elements, in the same method. Most of those were relaxed by a learned potential and then loosely by DFT, which in a few left the potential's cell as it was.", "In our tests the cohesive energies of 22 transition metals missed by 0.4 eV per atom on average, and a compound carries its elements' errors in proportion.", "The states at the Fermi level are averaged over about 0.1 eV.", "A label such as As1 counts that element's sites, in the structure's order.", "Our list of phases has no other structure of this formula, so none was compared.", "The relaxed crystal is itself among the listed phases, one from the Materials Project.", "r²SCAN puts the magnetic metals Cr, Fe and Co too low in energy beside many of their compounds, so one that has been made can seem unstable, most of all where that element is among its competing phases. In our tests, the formation energies of CoSb, Co₂P, Zr₂Co, HfCo₂, FeGe, FeSi and Cr₃Si lay about 0.1 to 0.2 eV per atom above measured ones, but those of Pt's alloys with Cr or Fe (CrPt₃, FePt, FePt₃ and Fe₃Pt) lay about as far below.", "r²SCAN can give a metal moments that are too large, or that the real one lacks, and can choose the wrong order."], "structure": {"cell": {"a": 5.363, "b": 2.978, "c": 6.18, "beta": 89.89}, "sites": [["Cr", "1a", 0, 0, 0], ["Fe", "1h", 0.5, 0.5, 0.5], ["As", "2m", 0.1821, 0, 0.3759], ["As", "2n", 0.3356, 0.5, 0.8604]], "relaxed_in": "r²SCAN", "before_relaxation": {"source": "a calculated one from the Materials Project", "space_group": "P2/m", "cell": {"a": 5.447, "b": 2.916, "c": 6.181, "beta": 90.05}, "sites": [["Cr", "1a", 0, 0, 0], ["Fe", "1h", 0.5, 0.5, 0.5], ["As", "2m", 0.1836, 0, 0.3715], ["As", "2n", 0.3324, 0.5, 0.8562]]}}, "values": {"formation_energy_eV_per_atom": -0.177, "energy_above_hull_meV_per_atom": 28, "cohesive_energy_eV_per_atom": 3.45, "band_gap_eV": 0.0, "states_at_fermi_level_per_eV_per_atom": 0.36, "unenhanced_sommerfeld_coefficient_mJ_per_K2_per_mol_of_atoms": 0.84, "density_g_per_cm3": 6.86, "volume_Å3_per_atom": 16.45, "magnetic_order": "antiferromagnetic", "kind_of_order_is_decided_in_this_method": true, "net_moment_μB_per_formula_unit": 0.0, "dimensions_of_bonding": 3, "is_polar": false, "nearest_neighbours_Å": {"Fe–As": 2.39, "Cr–As": 2.49}, "neighbours": {"Cr": "6 As (4 at 2.49 and 2 at 2.52 Å) and 2 Cr at 2.98 Å [CrAs₆ octahedron, angles 73 to 107°]", "Fe": "6 As at 2.39 Å [FeAs₆ octahedron, angles 77 to 103°]", "As1": "2 Fe at 2.39 Å, 1 As at 2.48 Å and 1 Cr at 2.52 Å", "As2": "1 Fe at 2.39 Å, 1 As at 2.47 Å and 2 Cr at 2.49 Å"}, "shortest_distances_of_other_pairs_Å": {"Fe–Fe": 2.98}, "lowest_mixture_of_other_formulas": [{"formula": "CrAs2", "space_group": "Pnnm", "share_of_atoms": 0.5, "formation_energy_eV_per_atom": -0.276, "structure_is_by_analogy": true}, {"formula": "FeAs2", "space_group": "Pnnm", "share_of_atoms": 0.5, "formation_energy_eV_per_atom": -0.134, "structure_is_from": "the Materials Project"}], "energy_above_that_mixture_meV_per_atom": 28}, "notes_on_the_results": {"notes": ["Through its 6 As, Cr shares edges with 2 Cr, and corners with 8 Fe. Through its 6 As, Fe shares edges with 2 Fe, and corners with 8 Cr.", "The formation energy is relative to antiferromagnetic bcc Cr, ferromagnetic bcc Fe and black As (not its usual form)."]}, "run_times": {"relaxation_and_ground_state": ["r²SCAN single point, 13 runs (6 atoms): from 12 s (96 k-points, spin-polarised) to 26 s (448 k-points, spin-polarised, light settings) on 4 vCPUs (AMD EPYC), summing to 4.5 min.", "r²SCAN single point, 28 runs (spin-polarised): from 9 s (6 atoms, 576 k-points, light settings) to 1.8 min (24 atoms, 288 k-points) on 16 vCPUs (AMD EPYC), summing to 14 min.", "r²SCAN relaxation (6 atoms, 396 k-points, spin-polarised, 10 steps): 2.1 min on 16 vCPUs (AMD EPYC).", "r²SCAN relaxation, 9 runs (spin-polarised): from 29 s (6 atoms, 336 k-points, 10 steps) to 87 s (24 atoms, 120 k-points, 6 steps) on 16 vCPUs (AMD EPYC), summing to 6.4 min.", "r²SCAN single point (6 atoms, 864 k-points, spin-polarised): 41 s on 16 vCPUs (AMD EPYC).", "r²SCAN single point with band energies (12 atoms, 480 k-points, bands at 594 k-points, spin-polarised): 73 s on 16 vCPUs (AMD EPYC).", "Together these used 6.8 vCPU-hours."]}}